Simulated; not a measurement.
{"film": "NbSi2", "face": "NbSi₂(10-12)", "precursor": "NbI5", "co_reactants": ["SiH2Cl2"], "about": "A calculated cycle of thermal atomic layer deposition (ALD), in growth on one face of the film itself, so it says nothing of nucleation on another material. Its values are calculated, and use a measurement only where they say so. The precursor and the process may never have been tried, and volatility wasn't calculated. * marks an adsorbed species, (g) a gas and (s) a solid. Formulas show which atoms are joined, and no multiple bonds.", "caveat": "In rev-vdW-DF2's tests of this slab with Cl, CO and an adatom, a finer k-mesh than the energies' moved an energy of adsorption by up to 0.006 eV (0.5%), a wider cell (where the site was the same) by 0.01 eV (1.0%), and more held layers by 0.03 eV (2.5%), where the percentages are of those energies' mean size.", "series": ["Thermal ALD on NbSi₂(10-12) with SiH2Cl2, in which the metal's precursor changes", "Thermal ALD on NbSi₂(10-12) from NbI5, in which the co-reactant changes", "Thermal ALD from NbI5 and SiH2Cl2, in which the film or its face changes"], "conditions": "NbI5 at 10 Pa for 2 s, then SiH2Cl2 at 100 Pa for 10 s, each followed by 5 s in vacuum.", "method": {"slab": "The slab was cut from the crystal at rev-vdW-DF2's lattice (a = 4.810, c = 6.607 Å), and is 7.6 Å thick, with its lowest 52% of atoms held and Si outermost. In rev-vdW-DF2 it had the lowest surface energy, by only 1 to 3%, of 24 endings of 6 low-index faces that aren't polar, each in its smallest cell, at chemical potentials midway between those of the film's equilibria with its two neighbouring solids.", "dft": "Plane-wave PAW DFT in our DFT code. Each adsorbed fragment and each step was calculated alone on a slab about 11 to 14 Å wide. Learned potentials proposed poses and paths, and rev-vdW-DF2 gave the structures and the adsorbates' harmonic vibrations. r²SCAN+rVV10, optB88-vdW and RPBE are single points on those. optB88-vdW is close kin to rev-vdW-DF2, so their agreement shows little. RPBE has no dispersion, and can leave a molecule unbound on those structures, which acts as a false barrier to its landing, so its kinetics means little for bulky precursors.", "network": "The steps were listed by rule: the loss of each ligand, the scissions of small fragments, chosen transfers of H and of ligands, and the ways to volatile products. A step outside that list may be faster. A metal complex or silane that any of our cycles doses is taken only in the pose in which it lands, even where a step makes it on the face. Some have a form that is lower by 0.2 to about 2 eV, so such a step can be far too slow.", "rates": "Harmonic transition-state theory, on the adsorbates' own modes less a saddle's lowest, with those under 50 cm⁻¹ raised to that, and ideal gases with their full entropy. There's no tunnelling, and equivalent paths count once. Diffusion and a molecule's landing in its adsorbed state are assumed to have no barrier. An atom joins or leaves a solid, with no barrier, as a bare adatom. On a flat face a lone one usually lies well above the solid, so the last ligand may leave more easily at a real step or island. A metal atom can also do so with one of the face's O, as at a kink, and in a further run with one halogen. Either can give etching, which may or may not be real. Where DFT's layers of a compound film's own elements, or of Al or Zn, gather into islands, atoms also pass straight between those and the solids, which can speed etching as well as growth, though a step's values are a lone adatom's. Other atoms first have to leave theirs.", "simulation": "Our own mean-field rate equations, with 15 sites a nm² and nothing fitted to measurements, ran from the clean face for up to 100 cycles. Residues can go on building up for thousands, so even a growth that isn't marked as still changing may later fall, or stop. By-products never return, one with a metal, Si or B but no C or H leaves no faster than its vapour pressure in that functional allows (where it isn't also a reactant, and the calculated solids and 100 Pa of O2 can make it up; RPBE's is often many powers of ten above the others', and can give false etching), and the face keeps its structure. In a cycle, residues stay on top and block the face, and a solid that their chemical potentials favour is only noted. The precursor was also run by itself, on the steps that all its cycles on this face share, and once more with its metal's carbides, nitrides, oxides and phosphides free to grow and one atomic layer of the film within reach. Any carbon of its own can also become graphite, with no barrier, in a third such run, and in no other. In those three its own O, and its N except on a nitride, are crowded as its other fragments are. No other solid has a surface of its own, so the model can miss the growth of an oxide that ends a real window. The cycles ended sooner only where they repeated exactly, or were very slow to integrate. Any others are marked as still changing if their deposit varied by over 5% plus 0.005 atoms a nm² in the last 30, unless they swing. A swing's mean can depend on the time steps. The metal and each calculated compound of the film's two elements can grow, with no barrier to nucleation or to mixing, though a bare metal atom reaches a compound only through its pure solid, and one atomic layer of the earlier film can react in each cycle, or in the whole of a reactant's run by itself. Many windows rest on that depth. Si or B that nothing takes up stays adsorbed, so its dose limits itself by assumption. Bare foreign adatoms that are under 1e-20 a site name no solid, unless the face also holds islands of them, or bare carbon chains.", "crowding": "A fragment's binding weakens as in DFT's layers of it, or of one with the same two or more atoms other than H, and steeply beyond the densest, which a small cell can make too sharp for a large ligand. Any other, and NH3, is raised by the layer's spreading pressure times its van der Waals footprint, and if it's volatile by at most its binding. Any attraction in DFT's layers is left out, unless single atoms gather into islands. A gas with a calculated vapour pressure counts as volatile above 1e-4 Pa, a sharp switch that can itself start or stop the growth. Only this cycle's own layers lend their curves, so another cycle on this face may crowd the same fragment differently. A molecule that may lie on top of the layer takes almost no room, so one that evaporates slowly can pile up past a layer. A metal complex's saddle is raised as its reactants are, and any other by the mean of its two sides. There are no hydrogen bonds between unlike species, so NH3 and H2O are hindered too much. In 5678 of our rev-vdW-DF2 calculations of a fragment or a saddle in a layer of another, made after this rule was chosen, the mean rise was 0.52 eV, and 0.80 eV by this rule, whose mean error was 0.50 eV (77% of the rises' mean size). 40% of those layers were of O, CO, Cl or F, and 75% on pure metals. A full layer can jam, since a step's products need their whole size in it, which can give a false lack of growth. Growth can be very sensitive to those sizes: making one residue 7% smaller cut one cycle's a hundredfold, and giving fragments that differ only in H their own sizes, in place of one, moved some onsets by over 200 K, in several functionals alike. The model also assumes that H crowds only H, that bare metal atoms crowd only each other, that a co-reactant's own O, N, halogen, Si, B, Al or Zn species crowd only each other (but for O beside a halide or oxide precursor), and that all the rest crowd each other. In DFT's layers those groups do crowd each other. The assumption stands in for a real layer's defects and for reactions on top of it, so the groups' amounts can add up to more than a real face holds. One further run has a single group."}, "checks_against_measurements": ["This model missed our pass mark against published processes (70% of each outcome right, and temperatures within 50 K, better than guessing their median and 75% in order). So did an earlier version, whose cases guided its changes. It ran at its own doses, on flat faces, and is fitted to no case, but wasn't built blind to any. Growth counted, self-limited or not, at any temperature that the paper tried, unless one foreign solid stayed favoured. The figures are rev-vdW-DF2's. Its new cases are too few for a pass. Of 6 processes that grew the metal, it grew it in 3, but all of those are just old cases with one more dose. In 6 that grew an oxide or a nitride, it grew no metal, but nothing else either. For 7 precursors, its temperatures of decomposition were a mean 219 K from the published ones (42% of the absolute temperature; +162 K with its sign), or 120 K (23%; +40 K) if their carbon can become graphite, against 85 K for guessing their median. Many of the published ones are only upper bounds, and one is disputed. On the old cases, which are no test of the changes, it grew the metal in 19 of the 24 that did (RPBE in 4, and rev-vdW-DF2 in 2 if every adsorbate crowds every other), and wrongly in 3 of the 11 that didn't. It was off by 78 K (16%; +58 K) in 18 lowest reported temperatures of growth, against 47 K for guessing, and by 267 K (50%; +255 K) in 8 of decomposition, or 126 K (24%; +37 K) with graphite, against 86 K. Temperatures outside 50 to 650 °C count as those ends, and without graphite 9 of the 15 precursors didn't decompose below 650 °C. Most of the processes that grew the metal burn the ligands of Ru, Rh or Ir, and none confirms the model's growth from a chloride, or of a silicide or an aluminide.", "Against the tabulated enthalpies of 26 whole reactions of 12 precursors (halides, carbonyls and RuO₄), for each molecule of precursor, the mean absolute error was 1.57 eV (47% of the mean size) in rev-vdW-DF2, 1.59 (47%) in r²SCAN+rVV10, 1.94 (57%) in optB88-vdW and 1.76 (52%) in RPBE. Every one was too far uphill in every method, so the methods' spread doesn't show this error. VASP repeated three of them in all but RPBE, and was a further 0.05 to 0.36 eV uphill (2% to 13% of the error). In rev-vdW-DF2, 93 differences between them of over 0.3 eV (5.1 on average) were 15% off, and 95% had the right sign. So rev-vdW-DF2 missed our pass mark (0.5 eV and 15%). For 3 that burn two precursors' ligands, the mean absolute error was 5.53 eV (8.9% of the mean size) in rev-vdW-DF2, 4.46 (7.1%) in r²SCAN+rVV10, 5.67 (9.1%) in optB88-vdW and 4.88 (7.8%) in RPBE. So rev-vdW-DF2 missed our pass mark (the same).", "Against 15 barriers of small molecules on Ru, Rh, Ir and NiAl, derived from measurements (three are those of functionals that match molecular beams, one of them RPBE), the mean absolute error was 0.41 eV (46% of the mean size) in rev-vdW-DF2, 0.50 (55%) in r²SCAN+rVV10, 0.35 (39%) in optB88-vdW and 0.16 (18%) in RPBE. On average rev-vdW-DF2 put the 7 from the gas 0.56 eV (77%) too low, the 5 splittings on the surface 0.29 eV (31%) too low and the 3 recombinations 0.28 eV (22%) too high. In rev-vdW-DF2, 29 differences between them of over 0.2 eV (0.87 on average) were 58% off, and 86% had the right sign. So rev-vdW-DF2 missed our pass mark (0.2 eV and 25%, with differences under 50% off and 85% right in sign). RPBE met it. Trends between faces are barely tested. No measured case had a halogen, a precursor or a large ligand, or was on Mo or a silicide.", "Against 9 binding energies of H, O and small molecules on Ru, Rh and Ir, derived from measurements, the mean absolute error was 0.33 eV (29% of the mean size) in rev-vdW-DF2, 0.49 (43%) in r²SCAN+rVV10, 0.33 (29%) in optB88-vdW and 0.29 (25%) in RPBE. In rev-vdW-DF2, all of them were too strong. RPBE's error is mostly that of NH₃ and two alkanes, which it binds too weakly or not at all. In rev-vdW-DF2, 7 differences between them of over 0.2 eV (0.61 on average) were 25% off, and 100% had the right sign. So rev-vdW-DF2 missed our pass mark (0.2 eV and 25%, with differences under 50% off and 85% right in sign). Trends between faces are barely tested. No measured case had a halogen, a precursor or a large ligand, or was on Mo or a compound."], "this_network": {"fragments": 50, "steps": {"with a saddle": 61, "with no saddle on their lowest proposed path": 2, "with an estimated top": 6, "dropped, since a fragment of theirs falls apart by itself": 1}, "layers": 8}, "how_steps_are_given": "Each functional's list is the reaction energy and the barrier (electronic, in eV), and log10 of the rate constant per second at 200, 300 and 400 °C. All are for the bare face, and count from reactants that lie apart, so crowding changes them. A rate is the constant times each reactant's coverage, and a landing's is for one site at its dose's pressure. The bonds and the prefactor are rev-vdW-DF2's, and the prefactor goes with the electronic barrier at 300 °C. The lists of fastest steps rank only scissions, chosen transfers and desorption, and not additions or most other reverse steps, which may be faster.", "cycle": {"simulation": "rev-vdW-DF2's at 400 °C", "outcome": "etching; a dose converts or removes nearly all of the main solid within reach, so the amounts may depend on that assumed depth", "route": "A closed route for one unit of film, which doesn't run at any useful rate. It's pieced together from the commonest steps in any of that simulation's cycles, with a preference for taking up a co-reactant and for ordinary by-products.", "net": {"reaction": "NbI5(g) + 13/4 SiH2Cl2(g) → NbSi2(s) + 5/4 SiI4(g) + 13/2 HCl(g)", "electronic energy, and free energy at 200, 300 and 400 °C with each gas at 1 bar, in eV": {"rev-vdW-DF2": [3.09, 1.06, 0.66, 0.26], "r²SCAN+rVV10": [3.44, 1.41, 1.01, 0.61], "optB88-vdW": [3.92, 1.89, 1.49, 1.09], "RPBE": [3.19, 1.16, 0.76, 0.36]}, "agreement": "The functionals agree on the sign at 300 °C, where they differ by up to 0.83 eV, or 85% of its mean size.", "by_other_methods": {"about": "Enthalpy at 298 K, partly from measurement. The gases and the solid's free atoms are in each method, in Gaussians, with rev-vdW-DF2's vibrations. The atoms condense by their elements' measured enthalpies of sublimation (CRC Handbook, 2000), and a compound forms from its elements in rev-vdW-DF2. It has no spin–orbit coupling, whose lowering of a heavy atom would put deposition further downhill. No rate or simulation uses it. Against the tabulated enthalpies of 12 reductions of gaseous halides and oxides by H₂, the mean absolute error was 0.46 eV (20% of the mean size) in ωB97M-V, 0.55 (23%) in ωB97M(2) and 0.35 (15%) in CCSD(T). So ωB97M-V missed our pass mark (0.5 eV and 15%). On the 26 reactions by which the slabs' methods were checked, the mean absolute error was 0.72 eV (21% of the mean size) in ωB97M-V, 0.85 (25%) in ωB97M(2) and 0.32 (9.4%) in CCSD(T). On the 3 that burn ligands, the mean absolute error was 1.68 eV (2.7% of the mean size) in ωB97M-V, 1.68 (2.7%) in ωB97M(2) and 0.32 (2.1%) in CCSD(T) (on the 1 that gave a value). No scored case had Rh or Ir.", "enthalpy_at_25_°C_eV": {"CCSD(T)": 2.18, "ωB97M-V": 1.73, "ωB97M(2)": 2.46}}}, "doses": [{"dose": "NbI5", "sum": "NbI5(g) + 13/4 Si* → NbSi2(s) + 5/4 SiI4(g)", "steps": [{"step": "NbI5(g) → NbI5*", "rev-vdW-DF2": [-3.54, 0.0, 3.5, 3.4, 3.4], "r²SCAN+rVV10": [-3.62, 0.0, 3.5, 3.4, 3.4], "optB88-vdW": [-3.32, 0.0, 3.5, 3.4, 3.4], "RPBE": [-1.53, 0.0, 3.5, 3.4, 3.4]}, {"step": "NbI5* → NbI4* + I*, with no saddle by assumption", "note": "Many starts of NbI5* fell apart as they relaxed on the learned potential PET-MAD, so the simulation lets it split and rejoin with no saddle, beside any path that has one. DFT didn't test that.", "reaction_energy_eV": {"rev-vdW-DF2": -1.44, "r²SCAN+rVV10": -1.86, "optB88-vdW": -1.37, "RPBE": -1.25}}, {"step": "NbI4* → NbI3* + I*", "rev-vdW-DF2": [-0.39, 0.19, 10.5, 10.8, 11.1], "r²SCAN+rVV10": [-0.34, 0.26, 9.7, 10.2, 10.6], "optB88-vdW": [-0.45, 0.19, 10.5, 10.9, 11.1], "RPBE": [-0.63, 0.19, 10.4, 10.8, 11.1], "bonds_at_the_saddle": "Nb–I 3.90 Å", "log10_prefactor": 12.5}, {"step": "NbI3* → NbI2* + I*", "rev-vdW-DF2": [-0.28, 0.22, 10.3, 10.7, 11.0], "r²SCAN+rVV10": [-0.14, 0.41, 8.3, 9.1, 9.6], "optB88-vdW": [-0.19, 0.25, 10.0, 10.5, 10.8], "RPBE": [0.03, 0.17, 10.8, 11.1, 11.3], "bonds_at_the_saddle": "Nb–I 3.44 Å", "log10_prefactor": 12.6}, {"step": "NbI2* → NbI* + I*", "rev-vdW-DF2": [0.16, 0.41, 8.4, 9.2, 9.7], "r²SCAN+rVV10": [0.03, 0.34, 9.2, 9.8, 10.2], "optB88-vdW": [0.14, 0.37, 8.8, 9.5, 10.0], "RPBE": [-0.37, 0.0, 13.0, 13.1, 13.1], "bonds_at_the_saddle": "Nb–I 3.42 Å", "log10_prefactor": 12.8}, {"step": "NbI* → Nb* + I*", "rev-vdW-DF2": [0.63, 0.78, 4.1, 5.5, 6.5], "r²SCAN+rVV10": [0.43, 0.81, 3.8, 5.3, 6.3], "optB88-vdW": [0.68, 0.83, 3.6, 5.1, 6.2], "RPBE": [0.87, 0.96, 2.1, 3.9, 5.2], "bonds_at_the_saddle": "Nb–I 3.80 Å", "log10_prefactor": 12.4}, {"step": "Si* + I* → SiI*", "times": "5/4", "rev-vdW-DF2": [0.25, 0.67, 5.3, 6.6, 7.4], "r²SCAN+rVV10": [0.26, 0.77, 4.2, 5.6, 6.7], "optB88-vdW": [0.29, 0.73, 4.6, 6.0, 7.0], "RPBE": [0.15, 0.71, 4.9, 6.2, 7.1], "bonds_at_the_saddle": "Si–I 2.62 Å", "log10_prefactor": 12.4}, {"step": "SiI* + I* → SiI2*", "times": "5/4", "rev-vdW-DF2": [0.95, 1.02, 2.0, 3.9, 5.3], "r²SCAN+rVV10": [0.89, 1.15, 0.7, 2.8, 4.3], "optB88-vdW": [0.92, 0.96, 2.7, 4.5, 5.8], "RPBE": [0.94, 0.99, 2.4, 4.2, 5.5], "bonds_at_the_saddle": "I–Si 2.88 Å", "log10_prefactor": 12.9}, {"step": "SiI2* + I* → SiI3*", "times": "5/4", "rev-vdW-DF2": [0.62, 0.68, 5.3, 6.6, 7.5], "r²SCAN+rVV10": [0.92, 0.98, 2.1, 4.0, 5.3], "optB88-vdW": [0.49, 0.56, 6.6, 7.7, 8.4], "RPBE": [0.54, 0.63, 5.9, 7.1, 7.9], "bonds_at_the_saddle": "I–Si 3.25 Å", "log10_prefactor": 12.6}, {"step": "SiI3* + I* → SiI4*, with no saddle by assumption", "times": "5/4", "note": "Many starts of SiI4* fell apart as they relaxed on the learned potential PET-MAD, so the simulation lets it split and rejoin with no saddle, beside any path that has one. DFT didn't test that.", "reaction_energy_eV": {"rev-vdW-DF2": 1.67, "r²SCAN+rVV10": 1.73, "optB88-vdW": 1.58, "RPBE": 1.37}}, {"step": "SiI4* → SiI4(g)", "times": "5/4", "rev-vdW-DF2": [0.94, 0.94, 7.5, 9.0, 10.1], "r²SCAN+rVV10": [0.85, 0.85, 8.4, 9.8, 10.7], "optB88-vdW": [0.99, 0.99, 7.0, 8.6, 9.7], "RPBE": [-0.3, 0.0, 13.0, 13.1, 13.1], "log10_prefactor": 17.3}, {"step": "Nb* → Nb(s)", "reaction_energy_eV": {"rev-vdW-DF2": -0.3, "r²SCAN+rVV10": 0.05, "optB88-vdW": -0.34, "RPBE": -0.16}}, {"step": "1/2 Nb(s) + Si* → 1/2 NbSi2(s)", "times": "2", "reaction_energy_eV": {"rev-vdW-DF2": -0.68, "r²SCAN+rVV10": -0.78, "optB88-vdW": -0.56, "RPBE": -0.66}}]}, {"dose": "SiH2Cl2", "sum": "13/4 SiH2Cl2(g) → 13/2 HCl(g) + 13/4 Si*", "steps": [{"step": "SiH2Cl2(g) → SiH2Cl2*", "times": "13/4", "rev-vdW-DF2": [-0.94, 0.0, 4.9, 4.9, 4.8], "r²SCAN+rVV10": [-0.94, 0.0, 4.9, 4.9, 4.8], "optB88-vdW": [-0.79, 0.0, 4.9, 4.9, 4.8], "RPBE": [-0.02, 0.0, 1.1, 1.1, 1.2]}, {"step": "SiH2Cl2* → SiHCl2* + H*", "times": "13/4", "rev-vdW-DF2": [-0.41, 0.02, 13.0, 13.1, 13.1], "r²SCAN+rVV10": [-0.52, 0.03, 13.0, 13.1, 13.1], "optB88-vdW": [-0.5, 0.04, 13.0, 13.1, 13.1], "RPBE": [-0.42, 0.03, 13.0, 13.1, 13.1], "bonds_at_the_saddle": "Si–H 1.95 Å", "log10_prefactor": 13.3}, {"step": "SiHCl2* → SiHCl* + Cl*", "times": "13/4", "rev-vdW-DF2": [-0.68, 0.09, 11.5, 11.6, 11.7], "r²SCAN+rVV10": [-0.69, 0.17, 10.6, 10.9, 11.1], "optB88-vdW": [-0.52, 0.22, 10.1, 10.5, 10.8], "RPBE": [-0.63, 0.23, 10.0, 10.4, 10.7], "bonds_at_the_saddle": "Si–Cl 2.40 Å", "log10_prefactor": 12.4}, {"step": "SiHCl* → SiCl* + H*", "times": "13/4", "rev-vdW-DF2": [-0.41, 0.05, 12.8, 12.9, 12.9], "r²SCAN+rVV10": [-0.5, 0.04, 12.9, 13.0, 13.0], "optB88-vdW": [-0.42, 0.06, 12.8, 12.8, 12.9], "RPBE": [-0.32, 0.14, 11.9, 12.1, 12.3], "bonds_at_the_saddle": "Si–H 1.94 Å", "log10_prefactor": 13.3}, {"step": "SiCl* → Cl* + Si*", "times": "13/4", "rev-vdW-DF2": [-0.1, 0.69, 5.3, 6.6, 7.5], "r²SCAN+rVV10": [-0.1, 0.89, 3.1, 4.8, 5.9], "optB88-vdW": [-0.16, 0.71, 5.1, 6.4, 7.3], "RPBE": [0.0, 0.83, 3.8, 5.3, 6.4], "bonds_at_the_saddle": "Si–Cl 2.62 Å", "log10_prefactor": 12.6}, {"step": "Cl* + H* → HCl*", "times": "13/2", "rev-vdW-DF2": [1.67, 1.72, -4.6, -1.4, 0.9], "r²SCAN+rVV10": [1.86, 1.88, -6.3, -2.8, -0.3], "optB88-vdW": [1.62, 1.7, -4.4, -1.2, 1.0], "RPBE": [1.36, 1.48, -2.0, 0.8, 2.7], "bonds_at_the_saddle": "Cl–H 1.36 Å", "log10_prefactor": 13.7}, {"step": "HCl* → HCl(g)", "times": "13/2", "rev-vdW-DF2": [0.23, 0.23, 11.8, 12.1, 12.3], "r²SCAN+rVV10": [0.23, 0.23, 11.9, 12.1, 12.3], "optB88-vdW": [0.27, 0.27, 11.4, 11.8, 12.0], "RPBE": [-0.02, 0.0, 13.0, 13.1, 13.1], "log10_prefactor": 14.1}]}]}, "competing_reactions": {"fastest_steps_of_each_reactant_and_ligand": {"NbI5*": [{"step": "NbI5* → NbI4* + I*", "note": "In DFT further bonds parted beyond its top.", "rev-vdW-DF2": [-1.44, 0.07, 12.0, 12.1, 12.2], "r²SCAN+rVV10": [-1.86, 0.05, 12.1, 12.2, 12.3], "optB88-vdW": [-1.37, 0.08, 11.8, 12.0, 12.1], "RPBE": [-1.25, 0.29, 9.6, 10.2, 10.5], "bonds_at_the_saddle": "Nb–I 3.54 Å", "log10_prefactor": 12.7}, {"step": "NbI5* + Si* → NbI4* + SiI*", "note": "Its top isn't a converged saddle, but is held where a learned potential's was.", "rev-vdW-DF2": [-1.19, 0.6, 6.4, 7.5, 8.3], "r²SCAN+rVV10": [-1.6, 0.66, 5.7, 7.0, 7.8], "optB88-vdW": [-1.08, 0.6, 6.4, 7.5, 8.3], "RPBE": [-1.1, 0.83, 3.9, 5.5, 6.5], "log10_prefactor": 12.8}, {"step": "NbI5* + SiH3* → NbI4* + SiH3I*", "note": "Its top isn't a converged saddle, but is held where a learned potential's was.", "rev-vdW-DF2": [0.0, 0.83, 4.0, 5.5, 6.6], "r²SCAN+rVV10": [-0.31, 0.84, 3.9, 5.4, 6.5], "optB88-vdW": [-0.02, 0.94, 2.9, 4.6, 5.8], "RPBE": [-0.04, 1.16, 0.5, 2.6, 4.1], "log10_prefactor": 12.8}, {"step": "NbI5* → NbI5(g)", "rev-vdW-DF2": [3.54, 3.54, -18.7, -12.3, -7.9], "r²SCAN+rVV10": [3.62, 3.62, -19.5, -13.0, -8.4], "optB88-vdW": [3.32, 3.32, -16.3, -10.4, -6.2], "RPBE": [1.53, 1.53, 2.8, 5.4, 7.2], "log10_prefactor": 18.8}], "SiH2Cl2*": [{"step": "SiH2Cl2* → SiHCl2* + H*", "values": "as above"}, {"step": "SiH2Cl2* → SiH2Cl* + Cl*", "rev-vdW-DF2": [-0.71, 10.3, 10.7, 10.9], "r²SCAN+rVV10": [-0.79, 0.19, 10.5, 10.8, 11.1], "optB88-vdW": [-0.64, 0.26, 9.8, 10.3, 10.6], "RPBE": [-0.6, 10.3, 10.7, 11.0], "bonds_at_the_saddle": "Cl–Si 2.58 Å", "log10_prefactor": 12.5}, {"step": "SiH2Cl2* → SiH2Cl2(g)", "rev-vdW-DF2": [0.94, 0.94, 7.1, 8.7, 9.9], "r²SCAN+rVV10": [0.94, 0.94, 7.1, 8.8, 9.9], "optB88-vdW": [0.79, 0.79, 8.7, 10.1, 11.0], "RPBE": [0.02, 0.02, 13.0, 13.1, 13.1], "log10_prefactor": 17.0}]}, "the_precursor_alone": {"about": "One dose and purge of the precursor on the clean face at 400 °C, in rev-vdW-DF2's simulation.", "gases_given_off_less_taken_up_per_nm2": {"NbI4(g)": 940, "NbI5(g)": -940, "I(g)": 870, "SiI4(g)": 10, "I2(g)": 0.17}, "left_on_each_nm2": {"I*": 5.4}, "doubt": "For its gases to leave at 400 °C, the model's crowding has to weaken their binding: NbI4's by at least 1.5 eV. On a real face they may stay, or react in another way.", "one_of_its_routes": "NbI5(g) → NbI4(g) + I(g)", "steps": [{"step": "NbI5(g) → NbI5*", "values": "as above"}, {"step": "NbI5* → NbI4* + I*, with no saddle by assumption", "values": "as above"}, {"step": "NbI4* → NbI4(g)", "rev-vdW-DF2": [4.17, 4.17, -25.0, -17.5, -12.2], "r²SCAN+rVV10": [4.41, 4.41, -27.6, -19.6, -14.0], "optB88-vdW": [3.91, 3.91, -22.3, -15.2, -10.3], "RPBE": [2.09, 2.09, -2.8, 0.8, 3.4], "log10_prefactor": 19.2}, {"step": "I* → I(g)", "rev-vdW-DF2": [2.82, 2.82, -15.5, -10.4, -6.7], "r²SCAN+rVV10": [2.89, 2.89, -16.3, -11.0, -7.3], "optB88-vdW": [2.77, 2.77, -15.0, -9.9, -6.4], "RPBE": [2.25, 2.25, -9.5, -5.4, -2.5], "log10_prefactor": 14.4}]}, "by_thermodynamics": {"about": "Each reactant's most favourable overall reaction by itself or with the film, whatever its rate, among the calculated solids and this network's gases, by rev-vdW-DF2's free energy at 300 °C.", "NbI5": {"reaction": "1.321 NbSi2(s) + NbI5(g) → 0.4643 Nb5Si3(s) + 5/4 SiI4(g)", "electronic energy, and free energy at 200, 300 and 400 °C with each gas at 1 bar, in eV": {"rev-vdW-DF2": [-0.12, -0.29, -0.32, -0.35], "r²SCAN+rVV10": [-0.27, -0.43, -0.46, -0.5], "optB88-vdW": [-0.13, -0.3, -0.33, -0.36], "RPBE": [-0.25, -0.42, -0.45, -0.48]}, "agreement": "The functionals agree on the sign at 300 °C, where they differ by up to 0.14 eV, or 36% of its mean size."}, "SiH2Cl2": {"reaction": "SiH2Cl2(g) → 1/2 Si(s) + 1/2 SiCl4(g) + H2(g)", "electronic energy, and free energy at 200, 300 and 400 °C with each gas at 1 bar, in eV": {"rev-vdW-DF2": [-0.11, -0.29, -0.31, -0.35], "r²SCAN+rVV10": [-0.09, -0.27, -0.3, -0.33], "optB88-vdW": [-0.08, -0.26, -0.29, -0.32], "RPBE": [0.05, -0.13, -0.16, -0.19]}, "agreement": "The functionals agree on the sign at 300 °C, where they differ by up to 0.15 eV, or 57% of its mean size."}}, "decomposition_in_the_gas": {"method": "Single points in Gaussian bases in our DFT code, on PBE0-D3(BJ) structures, for the single steps that a search with the learned potential OrbMol-v2 found likeliest. Saddles have transition-state theory's rates, and bonds that break without one a ceiling, from rejoining at every collision. The rates are for 10 Pa of the vapour in 100 Pa of N2, and are forward ones alone, so less is lost where the products rejoin. Surfaces, chains and routes of several steps aren't counted, and can be far faster. Against 5 measured rates of silanes' and aluminium alkyls' eliminations at high pressure, the rates were off by a mean factor of 18.1 in ωB97M-V, 19.8 in PBE0-D3(BJ) and 86.0 in r²SCAN-D4. As free-energy barriers, in ωB97M-V, 8 differences between them of over 0.2 eV (0.68 on average) were 29% off, and 100% had the right sign. So ωB97M-V missed our pass mark (tenfold, with differences under 50% off and 85% right in sign). No transition metal's rate was checked, nor the slowing at low pressure. These rates aren't in the simulation.", "NbI5": {"fastest_at_400_°C": "NbI5 → NbI4 + I", "doubts": ["Some of these results are doubtful; see the notes after them."], "log10 of a ceiling on the calculated channels' forward rate per second at 200, 300 and 400 °C": {"ωB97M-V": [3.8, 4.8, 5.5], "PBE0-D3(BJ)": [0.9, 2.7, 3.9], "r²SCAN-D4": [0.4, 2.3, 3.6], "ωB97M(2)": [0.5, 2.4, 3.6], "CCSD(T)": [1.1, 2.9, 4.0]}, "notes_on_the_results": {"doubts": ["ωB97M-V's energy of NbI5 → NbI4 + I is 37 kJ/mol below CCSD(T)'s 159 (both electronic), so the main value is unsure."]}}, "SiH2Cl2": {"fastest_at_400_°C": "SiH2Cl2 → SiHCl + HCl", "log10 of the calculated channels' forward rate per second at 200, 300 and 400 °C": {"ωB97M-V": [-18.9, -13.3, -9.4], "PBE0-D3(BJ)": [-17.4, -12.1, -8.4], "r²SCAN-D4": [-18.2, -12.7, -8.9], "ωB97M(2)": [-19.7, -14.0, -10.0], "CCSD(T)": [-19.3, -13.6, -9.7]}}}}, "simulated_growth": {"about": "Simulated every 25 °C. Growth is the metal's atoms a nm² in the last cycle, and counts from 0.15. It's unlimited, as in chemical vapour deposition, if it's over 30 or if a dose of the precursor by itself still deposits over a quarter as much after 200 to 1,900 s of it, on the shared steps, which lack any traps or routes that this cycle's add. That deposit may then still be changing, by tenfold or more. What one reactant deposits otherwise is named at about that share, and etching is a net loss of the metal. Such rates assume an endless supply of gas. Self-limited growth needn't be saturated, since the cycle may clear the residues that stop a reactant by itself. A window is where growth is self-limited, the metal's share of the deposit is within 9 at.% of the film's, the precursor doesn't go on depositing with its residues, and no foreign solid is named. One is named only if it's favoured at the end of every dose (in unlimited growth, of the precursor's), among the elements and the incomplete set of compounds, nearly all binary, that were calculated. The face also has to hold over one atom a nm² of each of its foreign elements, even if only in whole ligands, so a solid may be favoured within a window too. Of several, the one that gains most for each of its atoms is named, though another may be more stable. Where the cycles swing, and no solid passes that test in all of them, one that passes it in over half of them is named. All four functionals put every checked deposition from a halide, a carbonyl or RuO4 too far uphill, by about half of its enthalpy's mean size, so a lack of growth, or etching, may be false even where they agree.", "doubt": "NbI4 leaves as fast as its vapour pressure in the model allows at 75 °C in rev-vdW-DF2; 75 °C in r²SCAN+rVV10; 125 to 200 °C in optB88-vdW. That rate is an upper bound, and the pressure can be several powers of ten off, so any etching, onset or end of growth there is unsure. In rev-vdW-DF2 NbI5's dose is over 10,000 times its vapour pressure at 50 to 75 °C, so it would probably just condense there. The model doesn't let it, so any growth there may be false. In rev-vdW-DF2 at 200 to 400 °C a dose converts or removes nearly all of the main solid in the one layer within reach, so with a deeper reach it might go on. Near or below the simulated amounts of Cl* and I*, DFT's layers rebuild the face or react, so their saturation is unsure, and a real face may go on reacting.", "rev-vdW-DF2": {"outcomes": {"50 °C": "no growth of NbSi2", "75 to 125 °C": "no growth of NbSi2, with solid Nb3Cl8 favoured", "150 °C": "no growth of NbSi2", "175 °C": "etching", "200 to 650 °C": "etching; a dose converts or removes nearly all of the main solid within reach, so the amounts may depend on that assumed depth"}, "°C": [100, 150, 200, 250, 300, 350, 400], "Nb in a cycle": [0, -0.055, -0.66, -5.0, -5.0, -5.0, -5.0], "Si in a cycle": [0, -0.11, -1.3, -10, -10, -10, -10], "Nb from the precursor alone": ["etches all within reach", "etches all within reach", "etches all within reach", "etches all within reach", "etches all within reach", "etches all within reach", "etches all within reach"], "still_changing_in_the_last_cycle": "100 °C", "where_the_film_loses_almost_only_Si,_which_can't_last": "75 °C", "at_150_°C_where_the_cycles_give_no_growth": {"left_on_each_nm2": {"Cl*": 6.5, "I*": 5.7, "H*": 2.0}}}, "r²SCAN+rVV10": {"outcomes": {"50 °C": "no growth of NbSi2, with solid Nb3Cl8 favoured", "75 °C": "no growth of NbSi2", "100 °C": "no growth of NbSi2, with solid Nb3I8 favoured", "125 °C": "no growth of NbSi2, with solid Nb3Cl8 favoured", "150 °C": "no growth of NbSi2", "175 °C": "etching", "200 to 650 °C": "etching; a dose converts or removes nearly all of the main solid within reach, so the amounts may depend on that assumed depth"}, "°C": [100, 150, 200, 250, 300, 350, 400], "Nb in a cycle": [0, -0.024, -0.88, -5.0, -5.0, -5.0, -5.0], "Si in a cycle": [0, -0.049, -1.8, -10, -10, -10, -10], "Nb from the precursor alone": [0, "etches all within reach", "etches all within reach", "etches all within reach", "etches all within reach", "etches all within reach", "etches all within reach"], "where_the_film_loses_almost_only_Si,_which_can't_last": "75 °C", "at_150_°C_where_the_cycles_give_no_growth": {"left_on_each_nm2": {"Cl*": 6.5, "I*": 5.9, "H*": 3.8}}}, "optB88-vdW": {"outcomes": {"50 to 125 °C": "no growth of NbSi2, with solid Nb3Cl8 favoured", "150 °C": "no growth of NbSi2, with solid Nb3Cl7 favoured", "175 °C": "etching, with solid Nb3Cl8 favoured", "200 to 650 °C": "etching; a dose converts or removes nearly all of the main solid within reach, so the amounts may depend on that assumed depth"}, "°C": [100, 150, 200, 250, 300, 350, 400], "Nb in a cycle": [0.027, 0.083, -5.0, -5.0, -5.0, -5.0, -5.0], "Si in a cycle": [-0.0087, 0.054, -10, -10, -10, -10, -10], "Nb from the precursor alone": [0, "etches all within reach", "etches all within reach", "etches all within reach", "etches all within reach", "etches all within reach", "etches all within reach"], "earlier_cycles_that_did_grow_where_the_last_doesn't,_if_ten_or_more": {"150 °C": 14}, "at_150_°C_where_the_cycles_give_no_growth": {"left_on_each_nm2": {"Cl*": 6.5, "NbI3*": 2.1, "H*": 1.9, "I*": 0.67}, "most_limiting_step": "SiCl3* + H* → SiHCl3*, in the dose and purge of SiH2Cl2. Its barrier on the bare face is 0.99 eV. Made ten times faster both ways, it raises the growth a few cycles later from 0.083 to 0.43, the most of 25 tried that pile up no residue. Over the last 20 of 200 more cycles the mean growth is 0.45 with that haste, and 0.083 without."}}, "RPBE": {"outcomes": {"50 °C": "no growth of NbSi2", "75 to 125 °C": "etching", "150 to 650 °C": "etching; a dose converts or removes nearly all of the main solid within reach, so the amounts may depend on that assumed depth"}, "°C": [100, 150, 200, 250, 300, 350, 400], "Nb in a cycle": [-0.85, -5.0, -5.0, -5.0, -5.0, -5.0, -5.0], "Si in a cycle": [-1.7, -10, -10, -10, -10, -10, -10], "Nb from the precursor alone": ["etches all within reach", "etches all within reach", "etches all within reach", "etches all within reach", "etches all within reach", "etches all within reach", "etches all within reach"], "at_50_°C_where_the_cycles_give_no_growth": {"left_on_each_nm2": {"Cl*": 6.1, "I*": 5.7, "H*": 0.42}}}, "rev-vdW-DF2, if every adsorbate crowds every other": {"50 to 75 °C": "no growth of NbSi2", "100 to 125 °C": "no growth of NbSi2, with solid NbI4 favoured", "150 to 175 °C": "no growth of NbSi2, with solid Nb3I8 favoured", "200 to 225 °C": "etching, with solid Nb3Cl8 favoured", "250 °C": "etching", "275 to 650 °C": "etching; a dose converts or removes nearly all of the main solid within reach, so the amounts may depend on that assumed depth"}, "rev-vdW-DF2, if a metal atom can join or leave the film with one halogen, as at a kink": {"50 °C": "no growth of NbSi2", "75 to 100 °C": "no growth of NbSi2; a dose converts or removes nearly all of the main solid within reach, so the amounts may depend on that assumed depth", "125 to 650 °C": "etching; a dose converts or removes nearly all of the main solid within reach, so the amounts may depend on that assumed depth"}}, "one_simulated_cycle": {"about": "Cycle 3 of rev-vdW-DF2's simulation at 400 °C, on each nm². Only the largest amounts are given.", "doses": [{"dose": "NbI5", "gases_given_off_less_taken_up": {"NbI4(g)": 940, "NbI5(g)": -940, "I(g)": 870, "SiI4(g)": 11, "I2(g)": 0.17, "SiI2(g)": 0.089}, "left_after_its_purge": {"I*": 5.4, "Cl*": 4.2}, "change_in_solids": {"NbSi2(s)": -5.0}}, {"dose": "SiH2Cl2", "gases_given_off_less_taken_up": {"SiH2Cl2(g)": -39000, "SiCl2(g)": 38000, "H2(g)": 36000, "SiH3Cl(g)": 1300, "HCl(g)": 1100, "SiHCl3(g)": 260, "HI(g)": 4.6}, "left_after_its_purge": {"Cl*": 3.9, "I*": 0.8, "Si*": 0.49, "SiCl*": 0.32}, "change_in_solids": {}}]}, "simulated_window_up_to_400_°C": {"rev-vdW-DF2": "none", "r²SCAN+rVV10": "none", "optB88-vdW": "none", "RPBE": "none", "agreement": "No functional has one.", "rev-vdW-DF2, if every adsorbate crowds every other": "none", "rev-vdW-DF2, if a metal atom can join or leave the film with one halogen, as at a kink": "none"}}